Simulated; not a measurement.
{"formula": "Rb2KHgF6", "space_group": "P-1", "property": "phonon spectrum", "method": {"name": "harmonic phonons by finite displacements in r²SCAN", "program": "Our DFT code for the forces and phonopy 4.13 for the interpolation, with our own scripts for the force constants and sums", "known_error": "In our tests of r²SCAN, 11 of 136 crystals with a measured structure had an imaginary mode, and in 7 crystals whose lowest mode was at 20i to 73i cm⁻¹, VASP's lay within 9 cm⁻¹ of it."}, "notes": ["The force constants are from frozen waves at 8 distinct wavevectors, on a superlattice that is at least 12 Å across.", "The zone's boundary is listed only where a wave doubles the cell.", "The dispersion's lines are in the reciprocal axes of the conventional cell, and run from Γ up to the wave that doubles the primitive cell. A point with * is interpolated, which is least sure for the lowest branches, and can make a real mode imaginary. Without the LO–TO splitting, its longitudinal modes may be too low at ζ = 0, and any interpolated point is less sure.", "A negative frequency is an imaginary one.", "Wavevectors q are in the reciprocal axes of the conventional cell.", "The values leave out spin–orbit coupling.", "The remaining notes are on the crystal's structure and ground state.", "r²SCAN can choose the wrong magnetic order, or give one to a crystal that really has none."], "caution": "Some of these results are doubtful; see the notes after them.", "structure": {"cell": {"a": 6.132, "b": 6.556, "c": 6.391, "alpha": 118.38, "beta": 90.68, "gamma": 117.25}, "sites": [["Rb", "2i", 0.2516, 0.5004, 0.7345], ["K", "1a", 0, 0, 0], ["Hg", "1f", 0.5, 0, 0.5], ["F", "2i", 0.1883, -0.0125, 0.35], ["F", "2i", 0.2574, 0.5172, 0.2911], ["F", "2i", 0.3687, 0.0243, 0.807]], "relaxed_in": "r²SCAN", "starting_structure": "a calculated one from the Alexandria database"}, "values": {"has_imaginary_modes": true, "most_imaginary_frequency_cm-1": -16, "most_imaginary_at": "q = (1/2, 1/2, 0)", "highest_frequency_cm-1": 479, "optical_frequencies_at_gamma_cm-1": [41, 62, 63, 69, 79, 86, 90, 90, 97, 104, 121, 134, 139, 148, 155, 156, 158, 172, 192, 195, 200, 265, 286, 293, 443, 447, 458], "frequencies_at_zone_boundary_cm-1": {"q = (1/2, 1/2, 0)": [-16, 44, 46, 53, 60, 63, 77, 79, 87, 92, 96, 96, 109, 122, 136, 141, 149, 154, 166, 174, 181, 190, 196, 208, 278, 290, 299, 446, 448, 479], "q = (0, 1/2, 1/2)": [-9, 25, 45, 45, 54, 56, 67, 74, 82, 92, 94, 106, 111, 126, 135, 142, 149, 150, 164, 172, 184, 186, 202, 214, 267, 297, 299, 446, 453, 475], "q = (0, 0, 1/2)": [-8, 15, 43, 46, 61, 64, 67, 77, 78, 87, 90, 99, 107, 130, 135, 142, 146, 153, 170, 174, 178, 181, 202, 216, 269, 294, 300, 447, 453, 475], "q = (1/2, 0, 0)": [5, 44, 48, 49, 60, 62, 72, 77, 81, 91, 92, 101, 109, 116, 136, 144, 148, 153, 168, 169, 178, 194, 203, 212, 279, 289, 299, 447, 447, 479], "q = (1/2, 1/2, 1/2)": [26, 33, 47, 52, 55, 58, 64, 67, 78, 81, 90, 105, 116, 126, 138, 146, 150, 158, 162, 164, 179, 190, 212, 218, 257, 292, 328, 445, 452, 469], "q = (1/2, 0, 1/2)": [29, 38, 44, 47, 50, 56, 65, 68, 80, 82, 95, 103, 116, 124, 136, 143, 150, 156, 164, 167, 177, 191, 204, 224, 274, 292, 322, 445, 454, 467], "q = (0, 1/2, 0)": [37, 40, 40, 45, 58, 59, 65, 67, 78, 83, 94, 95, 107, 124, 136, 143, 147, 150, 153, 162, 195, 199, 199, 227, 289, 291, 322, 443, 445, 458]}, "dispersion_cm-1": {"(ζ, 0, 0)": {"ζ = 0": [0, 0, 0, 41, 62, 63, 69, 79, 86, 90, 90, 97, 104, 121, 134, 139, 148, 155, 156, 158, 172, 192, 195, 200, 265, 286, 293, 443, 447, 458], "ζ = 1/4*": [27, 32, 45, 50, 58, 65, 67, 73, 79, 86, 92, 100, 105, 109, 137, 144, 152, 158, 161, 171, 175, 189, 197, 204, 272, 287, 296, 441, 450, 469], "ζ = 1/2": [5, 44, 48, 49, 60, 62, 72, 77, 81, 91, 92, 101, 109, 116, 136, 144, 148, 153, 168, 169, 178, 194, 203, 212, 279, 289, 299, 447, 447, 479]}, "(0, ζ, 0)": {"ζ = 0": [0, 0, 0, 41, 62, 63, 69, 79, 86, 90, 90, 97, 104, 121, 134, 139, 148, 155, 156, 158, 172, 192, 195, 200, 265, 286, 293, 443, 447, 458], "ζ = 1/4*": [20, 21, 43, 51, 53, 63, 68, 72, 81, 86, 92, 95, 108, 119, 135, 137, 151, 152, 154, 160, 192, 196, 197, 205, 276, 290, 309, 443, 446, 458], "ζ = 1/2": [37, 40, 40, 45, 58, 59, 65, 67, 78, 83, 94, 95, 107, 124, 136, 143, 147, 150, 153, 162, 195, 199, 199, 227, 289, 291, 322, 443, 445, 458]}, "(0, 0, ζ)": {"ζ = 0": [0, 0, 0, 41, 62, 63, 69, 79, 86, 90, 90, 97, 104, 121, 134, 139, 148, 155, 156, 158, 172, 192, 195, 200, 265, 286, 293, 443, 447, 458], "ζ = 1/4*": [15, 28, 42, 44, 58, 59, 65, 70, 82, 87, 90, 96, 107, 120, 137, 146, 149, 152, 160, 171, 182, 186, 193, 208, 267, 290, 297, 444, 450, 466], "ζ = 1/2": [-8, 15, 43, 46, 61, 64, 67, 77, 78, 87, 90, 99, 107, 130, 135, 142, 146, 153, 170, 174, 178, 181, 202, 216, 269, 294, 300, 447, 453, 475]}}, "density_of_states": {"bin_width_cm-1": 25, "percent_of_modes": [2, 10, 14, 11, 8, 10, 11, 7, 6, 0, 2, 6, 2, 0, 0, 0, 0, 4, 5, 0], "percent_imaginary": 0.2}, "mean_frequency_cm-1": null, "zero_point_energy_meV_per_atom": null, "vibrational_entropy_J_per_K_mol_atoms": null, "isochoric_heat_capacity_J_per_K_mol_atoms": null}, "ground_state": {"method": "r²SCAN", "program": "our DFT code", "energy_above_hull_meV_per_atom": 0, "magnetic_order": "ferromagnetic", "kind_of_order_is_decided_in_this_method": false}, "notes_on_the_results": {"notes": ["No Born charges could be had, so the LO–TO splitting is left out near Γ, and the top of each band of modes may be too low. So may the highest frequency, and any gap between the bands may be too wide or not be real.", "There are imaginary modes at 3 of the 8 wavevectors that were calculated. The lowest calculated mode is 16i cm⁻¹ at q = (1/2, 1/2, 0). It has 53% of its kinetic energy on F, 33% on Rb and 15% on K. F moves furthest. So the crystal would probably distort at 0 K, unless zero-point motion prevents it. Heat can make such a structure stable, which harmonic phonons can't show.", "The sums over the modes don't count as values, since they need every mode to be real. With every imaginary mode, which is 0.2% of all, taken as a real one of the same size, the sums over the zone give a mean frequency of 164 cm⁻¹, a zero-point energy of 30.6 meV per atom, and at 298 K an entropy of 38.5 and a heat capacity of 23.2 J/(K·mol of atoms). The lowest gap in the spectrum runs from 227 to 257 cm⁻¹.", "The forces are those of its calculated ferromagnetic order at 0 K.", "The remaining notes are on the crystal's structure and ground state.", "The magnetic order is undecided, since the lowest states are too close to rank with confidence.", "The gap depends on the order: in r²SCAN and on the same k-points, another state, with opposed spins and no net moment, has a gap that is 0.13 eV wider.", "In r²SCAN, a gap as narrow as this crystal's is often half the real one, or less."]}, "run_times": {"this_property": ["Our DFT code, r²SCAN single point, 151 runs (spin-polarised): from 18 s (10 atoms, 384 k-points) to 3.0 min (20 atoms, 192 k-points) on 16 vCPUs, summing to 1.9 h.", "Our DFT code, PBEsol single point (10 atoms, 48 k-points, spin-polarised): 11 s on 4 vCPUs (Intel Xeon).", "Our DFT code, PBEsol single point (10 atoms, 6×6×6 k-mesh, spin-polarised): 10 s on 16 vCPUs (AMD EPYC).", "Our DFT code, PBEsol relaxation (10 atoms, 5×5×5 k-mesh, spin-polarised, 8 steps): 13 s on 16 vCPUs (AMD EPYC).", "Our DFT code, PBEsol single point with band energies, 2 runs (10 atoms, 6×6×6 k-mesh, spin-polarised): 16 s (bands at 322 k-points) and 17 s (bands at 51 k-points) on 16 vCPUs.", "phonopy, phonon spectrum and thermal properties from given force constants (10 atoms): 3 s on 4 vCPUs (Intel Xeon).", "phonopy, phonon density of states from given force constants (10 atoms): 2 s on 4 vCPUs (Intel Xeon).", "phonopy, phonon dispersion from given force constants (10 atoms): 1 s on 4 vCPUs (Intel Xeon).", "Together these used 31 vCPU-hours."]}}